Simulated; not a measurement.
{"formula": "ScAgGa2", "space_group": "P4/mmm", "property": "Bader charges", "method": {"name": "r²SCAN, with Bader's analysis of the density", "program": "our DFT code", "known_error": "In our tests on over 100 crystals, our DFT code's and VASP's mean charges of an element differed by 0.01 e in the median, and by about 0.3 e at most, in perchlorates, where our DFT code's match a calculation with all the electrons."}, "notes": ["A Bader charge is not an oxidation state: in a salt it's usually smaller, and in an alloy it also counts how the atoms share the space.", "Our own script averages the atoms' charges, and gives any maximum of the density on a bond between two like atoms of a non-metal or metalloid to those atoms.", "Electrons between the atoms, as in an electride, count as an atom's unless the density has a maximum there."], "caution": "The crystal's structure or ground state is in some doubt; see the notes after the results.", "structure": {"cell": {"a": 4.153, "c": 4.058}, "sites": [["Sc", "1a", 0, 0, 0], ["Ag", "1c", 0.5, 0.5, 0], ["Ga", "2e", 0, 0.5, 0.5]], "relaxed_in": "r²SCAN", "starting_structure": "a calculated one from the Alexandria database"}, "values": {"mean_charges_e": {"Sc": 1.48, "Ag": -0.64, "Ga": -0.42}, "mean_basin_volumes_Å3": {"Sc": 11.3, "Ag": 20.6, "Ga": 19.1}}, "ground_state": {"method": "r²SCAN", "program": "our DFT code", "energy_above_hull_meV_per_atom": 71, "magnetic_order": "none"}, "notes_on_the_results": {"notes": ["The remaining notes are on the crystal's structure and ground state.", "Another structure of this formula, one built by analogy with a form of TbAgGa₂, in space group Pnma, lies 65 meV per atom below the crystal."]}, "run_times": {"this_property": ["Our DFT code, r²SCAN single point with Bader charges (4 atoms, 3,042 k-points): 10 s on 4 vCPUs (AMD EPYC)."]}}